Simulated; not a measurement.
{"formula": "Y6AlBi2", "space_group": "P-62m", "property": "magnetic ground state among collinear orders", "method": {"name": "r²SCAN+rVV10", "program": "dft", "known_error": "On metals with no moment on V to Ni or in an f shell in our tests, it told rightly whether a magnet has a net moment or is an antiferromagnet in 4 of 7, gave moments to 7 of 18 that have no magnetic order, and made weak magnets' moments several times too large. Its competing phases and elements may have used any of our builds. Put on one zero, their energies agreed within 0.13 meV per atom in nine of ten, but about one magnetic run in fifty ended in another state."}, "notes": ["The moments are spins alone, and a site's is that within a sphere whose radius is about 0.4 of its atom's shortest bond.", "A label such as Y1 counts that element's sites, in the structure's order.", "The values with spin–orbit coupling rest on a further run, with no atom moved and the spins started along c. All the others leave it out.", "r²SCAN+rVV10 can give a metal moments that are too large, or that the real one lacks, and can choose the wrong order."], "caution": "Some of these results are doubtful; see the notes after them.", "values": {"magnetic_order": "ferromagnetic", "kind_of_order_is_decided_in_this_method": true, "net_moment_μB_per_formula_unit": 5.94, "magnetisation_T": 0.26, "site_moments_μB": {"Y1": 0.51, "Y2": 0.38, "Al": -0.09}, "spin_polarisation_at_fermi_level_percent": -71, "with_spin_orbit": {"sizes_of_spin_moments_μB": {"Y": {"from": 0.38, "to": 0.51}}, "net_spin_moment_μB_per_formula_unit": 5.96}, "without_it_on_the_same_k_points": {"sizes_of_spin_moments_μB": {"Y": {"from": 0.38, "to": 0.51}}, "net_spin_moment_μB_per_formula_unit": 5.95}, "list_of_orders": [{"order": "parallel spins", "energy_meV_per_magnetic_atom": 0}, {"order": "spins opposed in 2/9 of the Y1–Y2 pairs at 3.66 Å, 2/3 of the Y1–Y1 pairs at 4.33 Å, none of the Y2–Y2 pairs at 4.46 Å and 2/3 at 5.51 Å (0.2 to 0.5 μB on Y)", "energy_meV_per_magnetic_atom": 17.9}, {"order": "spins opposed in none of the Y1–Y2 pairs at 3.66 Å, 1/3 of the Y1–Y1 pairs at 4.33 Å and none of the Y2–Y2 pairs at 4.46 Å (0.4 μB on only 2/3 of the Y)", "energy_meV_per_magnetic_atom": 26}]}, "structure": {"cell": {"a": 8.225, "c": 4.462}, "sites": [["Y", "3f", 0.4046, 0, 0], ["Y", "3g", 0.7578, 0, 0.5], ["Al", "1a", 0, 0, 0], ["Bi", "2d", "1/3", "2/3", 0.5]], "relaxed_in": "r²SCAN+rVV10", "starting_structure": "a calculated one from the Alexandria database"}, "ground_state": {"method": "r²SCAN+rVV10", "program": "dft", "energy_above_hull_meV_per_atom": 0}, "notes_on_the_results": {"notes": ["By their coarse meshes of k-points, the list's energies can be several meV off.", "The polarisation is averaged over about 0.1 eV, and is negative since it favours the minority spin.", "This is the lowest state found from 11 collinear starts. The list's distances and energies, per Y, are from rougher runs with fewer k-points, on the structure relaxed from parallel spins. With the two compared states relaxed and with the full k-points, the best other state lies 15.4 meV per Y higher. The list leaves out further states, from +32 up."]}}